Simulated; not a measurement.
{"formula": "CaMnCoC2", "space_group": "I-4m2", "property": "optical response and colour of a metal", "method": {"name": "r²SCAN", "program": "dft", "known_error": "In our tests on 21 metals, its reflectance near 633 nm missed the measured one by 4 percentage points in the median, but by 19 to 28 in copper, TiN and AuAl₂, and in an earlier test by 38 in VN."}, "notes": ["The spectrum is that of independent particles, without local fields or spin–orbit coupling. The free electrons' damping isn't calculated, but taken as 0.1 eV. The transitions between bands are smeared by 0.1 eV, and their lifetimes, which would smooth peaks and dips, are left out.", "A reflectance is a flat surface's at normal incidence, and the colour is that of its mirror reflection in daylight. They and ε are means over polarisations. The film is free-standing and has that mean ε, and the sunlight is AM1.5G. The sphere is far smaller than the wavelength, and a value for a range is a mean over photon energy.", "These are the figures of the magnetic order that is given, and can change much with that order. The plasma energy and colour can be far off if the moments are false.", "The lowest plasmon is taken as the first energy at which ε₁ rises through zero with an ε₂ under 2, or under 5 if that zero is sharp. The strongest peak of energy loss can lie far higher. Over 8 eV ε₁ often grazes zero, so the plasmon can be many eV wide, and another zero could have counted. Its energy hasn't been tested against measurement.", "The remaining notes are on the crystal's structure and ground state.", "r²SCAN puts the magnetic metals Cr, Fe and Co too low in energy beside many of their compounds, so one that has been made can seem unstable, most of all where that element is among its competing phases.", "r²SCAN can give a metal moments that are too large, or that the real one lacks, and can choose the wrong order."], "caution": "The crystal's structure or ground state is in some doubt; see the notes after the results.", "structure": {"cell": {"a": 3.447, "c": 10.068}, "sites": [["Ca", "2a", 0, 0, 0], ["Mn", "2c", 0, 0.5, 0.25], ["Co", "2d", 0, 0.5, 0.75], ["C", "4e", 0, 0, 0.3374]], "relaxed_in": "r²SCAN", "starting_structure": "a calculated one from the Alexandria database"}, "values": {"unscreened_plasma_energy_of_free_electrons_eV": 2.61, "least_unscreened_plasma_energy_over_polarisations_eV": 1.9, "polarisation_of_plasmon_and_onset": "across c", "lowest_plasmon_eV": 12.27, "interband_onset_eV": null, "reflectance_percent": {"450 nm": 40, "550 nm": 39, "633 nm": 38, "650 nm": 40}, "permittivity_at_633_nm": {"ε1": 2.6, "ε2": 12}, "interband_ε2": {"0.5 eV": 30, "0.75 eV": 19, "1 eV": 18, "1.25 eV": 22, "1.5 eV": 15, "2 eV": 11, "3 eV": 8.0, "5 eV": 9.2}, "colour_CIELAB": {"L*": 68, "a*": 0, "b*": 0, "C*": 1}, "sunlight_absorbed_by_an_opaque_piece_percent": 55, "daylight_through_a_10_nm_film_percent": 36, "width_of_hyperbolic_range_eV": 0.0, "absorption_of_a_small_sphere_in_water_um2_per_um3": {"400 to 700 nm": 19, "700 to 1350 nm": 7.9}, "mean_interband_ε2_from_800_to_2500_nm": 19}, "ground_state": {"method": "r²SCAN", "program": "dft", "energy_above_hull_meV_per_atom": 160, "magnetic_order": "antiferromagnetic", "kind_of_order_is_decided_in_this_method": false}, "notes_on_the_results": {"notes": ["The free electrons' plasma energy is 2.61 eV (2.9 across c and 1.9 along c). The plasmon is given for light polarised across c, where the crystal conducts best. That polarisation's ε₁ first rises through zero at 0.82 eV, but with an ε₂ of 25 that is too damped to count as a plasmon. The lowest zero that is sharp, or has little loss, is the plasmon at 12.27 eV.", "Up to 8 eV, the mean ε₂ of the transitions between bands has a local peak of 9.2 at 5.0 eV. For light polarised across c, the ε₂ of the transitions between bands is already over 1 at 0.3 eV, the lowest energy that is looked at, so no onset is given. A clear window, in which it stays under 1 just above the plasmon, is looked for only where the plasmon lies under 5 eV.", "At 633 nm, by axis, ε is 3.2 + 15i across c and 1.4 + 4.2i along c. Depending on the polarisation, it reflects 46% across c and 23% along c, a contrast of 24 points by the unrounded values.", "Between 0.5 and 5 eV, a small sphere of it in water absorbs with its most prominent peak at 3.36 eV, where its cross-section for each volume is 30 μm² per μm³ and ε is 1.2 + 7.5i for the polarisation that absorbs most. The sphere's plasmon needs ε₁ near −3.5 and a small ε₂.", "From 4.98 eV to 7.34 eV, ε₁ is negative for one polarisation and positive for another, and that is the widest of several such stretches. But to count as hyperbolic it has to be larger in size than ε₂ in both, and no such range is 0.05 eV wide. Within that stretch it comes nearest at 6.28 eV, where ε is −2.0 + 5.5i across c and 4.4 + 7.0i along c.", "The remaining notes are on the crystal's structure and ground state.", "The magnetic order is undecided, since the lowest states are too close to rank with confidence."]}, "run_times": {"this_property": ["r²SCAN single point with independent-particle optics (10 atoms, 726 k-points, 69 empty bands, k·p interpolation between the k-points, spin-polarised): 35 min on 4 vCPUs (AMD EPYC)."]}}